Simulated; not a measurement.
{"formula": "Dy3CuSiSe7", "space_group": "P6_3", "property": "refractive index and optical absorption", "method": {"name": "r²SCAN by independent particles, moved to HSE06's gap, without excitons, local fields, phonons or spin–orbit coupling", "program": "our DFT code", "known_error": "We have no test with 4f electrons held in the core, and in our tests on 54 other crystals with direct gaps over 1.2 eV, it missed the refractive index measured below the gap by 3% on average."}, "notes": ["The 4f electrons of Dy are held in the core, so every transition from or to them is missing, and the real crystal can absorb light below these onsets.", "The onsets share the error of HSE06's gap. In our tests on 80 compounds of Cu or Ag, HSE06 missed the measured gap by 0.35 eV on average, and was usually too narrow.", "Coordinates of k are in the reciprocal axes of the conventional cell.", "The remaining notes are on the crystal's structure and ground state.", "Dy is calculated as trivalent, with its 4f electrons held in the core, so their moment and levels are left out. Its PAW file is pslibrary's, regenerated with an added f projector that was set by agreement with VASP.", "r²SCAN puts Cu's and Ag's filled d levels too high, so such a compound's gap is typically 0.6 to 1.1 eV too narrow, and can close."], "values": {"refractive_index_at_long_wavelengths": 2.77, "electronic_permittivity": 7.66, "refractive_index_at_589_nm": 3.0, "refractive_index_at_589_nm_by_polarisation": {"across c": 3.03, "along c": 2.92}, "birefringence_at_long_wavelengths": 0.07, "birefringence_at_589_nm": 0.108, "abbe_number": null, "onset_of_direct_absorption_at_1_per_μm_eV": 2.89, "onset_above_band_gap_eV": 0.47, "onset_of_direct_absorption_at_10_per_μm_eV": 3.33, "direct_absorption_at_589_nm_per_μm": 0, "efficiency_of_an_ideal_solar_cell_0.5_μm_thick_by_direct_absorption_percent": 5.6}, "structure": {"cell": {"a": 10.275, "c": 6.025}, "sites": [["Dy", "6c", 0.135, 0.3566, 0], ["Cu", "2a", 0, 0, 0.4453], ["Si", "2b", "1/3", "2/3", 0.5902], ["Se", "2b", "1/3", "2/3", 0.216], ["Se", "6c", 0.101, 0.2606, 0.4628], ["Se", "6c", 0.1006, 0.5778, 0.7431]], "relaxed_in": "r²SCAN", "starting_structure": "a calculated one from the Materials Project"}, "ground_state": {"method": "r²SCAN", "program": "our DFT code", "energy_above_hull_meV_per_atom": 0, "magnetic_order_without_4f_moments": "none"}, "notes_on_the_results": {"notes": ["Every transition is moved up by 0.53 eV, which makes the least direct gap 2.67 eV, as in HSE06. The band gap in HSE06 is 2.43 eV, and without phonons nothing is absorbed between the two.", "The transition across r²SCAN's least direct gap, at a point near k = (0.33, 0.25, 0), is weak: its Kane energy 2|p|²/m is 0.02 eV, as a mean over polarisations (0.02 across c and 0.00 along c). The first transition at that point whose mean Kane energy is 1 eV or more lies 1.05 eV higher.", "Some polarisation reaches 1 per μm at 2.87 eV, and at 3.05 eV all of them do, a spread of 0.17 eV. By axis, it is first reached at 2.87 eV across c and 3.05 eV along c.", "Up to 10 eV, the mean ε₂, smoothed by 0.1 eV, has a peak of 11 at 5.2 eV.", "The mean index rises by 0.2181 from 656 to 486 nm, for an Abbe number of 9.2, which doesn't count, since the crystal absorbs at or near those wavelengths.", "Sunlight (AM1.5G) offers 7.2 mA/cm² above the band gap of 2.43 eV, of which a film 500 nm thick on a mirror, with no reflection at its front, absorbs 2.9 by direct transitions. With only the radiative loss of a perfect absorber with that gap, a film's efficiency would be 5.6%."]}, "run_times": {"this_property": ["Our DFT code, HSE06 single point with band energies (24 atoms, 36 k-points, bands at 5 k-points): 6.8 min on 32 vCPUs (AMD EPYC).", "Our DFT code, r²SCAN single point with independent-particle optics (24 atoms, 45 k-points, 300 bands, k·p interpolation between the k-points): 4.0 min on 4 vCPUs (Intel Xeon).", "Our DFT code, r²SCAN single point with independent-particle optics (24 atoms, 45 k-points, 1 k-point for the optics, 71 empty bands): 2.0 min on 4 vCPUs (Intel Xeon).", "Together these used 4.0 vCPU-hours."]}}